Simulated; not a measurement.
{"formula": "La12ZnSi5", "space_group": "Immm", "property": "Bader charges", "method": {"name": "r²SCAN, with Bader's analysis of the density", "program": "our DFT code", "known_error": "In our tests on over 100 crystals, our DFT code's and VASP's mean charges of an element differed by 0.01 e in the median, and by about 0.3 e at most, in perchlorates, where our DFT code's match a calculation with all the electrons."}, "notes": ["Sites are numbered by element in the order of the structure's list, and are given only where an element's atoms differ by 0.05 e or more.", "A Bader charge is not an oxidation state: in a salt it's usually smaller, and in an alloy it also counts how the atoms share the space.", "Our own script averages the atoms' charges, and gives any maximum of the density on a bond between two like atoms of a non-metal or metalloid to those atoms.", "Electrons between the atoms, as in an electride, count as an atom's unless the density has a maximum there."], "values": {"mean_charges_e": {"La": 0.83, "Zn": -1.81, "Si": -1.63}, "charges_of_unlike_sites_e": {"La1": 0.71, "La2": 0.9, "La3": 0.87, "Si1": -2.01, "Si2": -1.51, "Si3": -1.55}, "mean_basin_volumes_Å3": {"La": 29.6, "Zn": 38.2, "Si": 29.8}}, "structure": {"cell": {"a": 9.976, "b": 10.344, "c": 10.513}, "sites": [["La", "8l", 0, 0.1992, 0.2548], ["La", "8m", 0.2879, 0, 0.1758], ["La", "8n", 0.2383, 0.3256, 0], ["Zn", "2a", 0, 0, 0], ["Si", "2c", 0.5, 0.5, 0], ["Si", "4h", 0, 0.3793, 0.5], ["Si", "4j", 0.5, 0, 0.3872]], "relaxed_in": "r²SCAN", "starting_structure": "a calculated one from the Alexandria database"}, "ground_state": {"method": "r²SCAN", "program": "our DFT code", "energy_above_hull_meV_per_atom": 50, "magnetic_order": "none"}, "run_times": {"this_property": ["Our DFT code, r²SCAN single point with Bader charges (18 atoms, 192 k-points): 28 s on 16 vCPUs (AMD EPYC)."]}}